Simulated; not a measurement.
{"film": "amorphous In–Ga–Zn oxide (In:Ga:Zn = 1:3:2)", "defect": "an oxygen vacancy", "method": "Plane-wave PAW DFT in VASP 6.6.1, with the potentials In_d, Ga_d_GW, Zn, O and H, at 450 eV, in a periodic amorphous cell of about 72 metal atoms, made self-consistent at the one k-point (¼, ¼, ¼). Each run begins with a rough one in PBEsol, which in a charged cell gives a BRMIX warning, as it starts from neutral atoms. Every run is a single point at a structure that r²SCAN relaxed in our DFT code, in a cell that a learned potential had quenched. A defect's structure is a minimum from a search about one site. It needn't be the lowest there, nor its charge the stable one. The cell has one defect for about 100 O, and a uniform background cancels any charge. Its O are matched to the perfect film's by the least movement, which also names any vacant site, and a distance from the defect is from the nearest of that site and its H. The O K edge is the absorption of X-rays by one O's 1s electron, in the dipole approximation, as the mean of three polarisations. The cell is made self-consistent, without spin, with a whole 1s electron or half of one taken from that O and from the cell, in the meta-GGA r²SCAN or LAK. With that density held, the empty levels are found at four special k-points. A line's energy is its level, plus the cost in total energy of the whole hole in the same functional, plus one constant for each method, which puts crystalline ZnO's highest peak at 537.6 eV, the median of seven published spectra, which span 1.1 eV. Lines are Gaussians, 1 eV wide at half height, and there are no vibrations or excitations of a second electron. Everything is for 528 to 548 eV. The edge is where the cross-section first reaches 0.25 Mb, the mean energy is weighted by it, and a peak is a maximum that stands out by 3% of the highest. An initial-state shift is the depth of r²SCAN's 1s level with no hole, less the mean in the perfect cell. For that, the levels of the half of the atoms that lie furthest from the defect are aligned with the perfect cell's. The O is the hydroxyl's, or at a vacancy the one within 4 Å whose level the vacancy changes most, up or down. It's compared with the O at the same site of the perfect film. A film's spectrum would be the mean over all its O. In, Ga and Zn count as bonded to O within 2.65, 2.35 and 2.5 Å, and to H within 2.45, 2.2 and 2.25, and H to O within 1.3.", "film's_making": "The film is modelled by 8 cubic, periodic and stoichiometric cells of 168 atoms, with no surface and no hydrogen of their own. A learned potential cooled each from a melt, at 10 K/ps from 1,900 to 700 K, at no pressure. r²SCAN relaxed the cells to zero pressure, though a cube keeps a shear stress of about 1 GPa, and aged them: it put a vacancy (neutral, and +2) or a proton at each O, or a hydride beside each metal atom, relaxed, undid that and relaxed again, and kept any form that was over 0.04 eV lower with no O–O or metal–metal bond. A wider search can still find lower ones. A sputtered or ALD film isn't made so, and its structure may differ.", "known_errors": "At three sites in r²SCAN with a whole hole, a 3×3×3 mesh in place of the four k-points changed the cross-section by 1% on average, and moved the edge and peaks by at most 0.1 eV, though a faint peak can come or go. No larger cell was tried, and no second code has repeated a spectrum.", "lab_check": "Six measured peaks of crystalline β-Ga₂O₃, In₂O₃ and Mg(OH)₂ were compared with our nearest ones. On the scale that we had fixed beforehand, from the highest peaks of ZnO and MgO, r²SCAN's with a whole hole were 1.0 eV off on average, or 30% of the peaks' spacing, which misses our bar of 15%. That matched different peaks of MgO, so after seeing the spectra we set the scale here on ZnO alone. On it the miss is 0.5 eV (15%) with a whole hole in either functional, which is no fresh test. Half a hole does as well on the oxides, but gives no separate first peak in the hydroxide. The heights weren't checked, and we found no measured spectrum of a film like these or of a defect.", "series": "O K edges: oxygen vacancies in amorphous In–Ga–Zn oxide (In:Ga:Zn = 1:3:2)", "cell": {"name": "cell 4, site 126", "atoms_with_no_defect": "In12 Ga36 Zn24 O96", "side_Å": 12.92, "film's_density_g/cm³": 5.48}, "charge": "0", "metals_about_the_vacant_site_in_the_perfect_film": "InGaZn2", "atoms_within_4_Å_of_the_defect_or_described_below,_by_their_numbers_in_this_cell,_xyz_in_Å": "the vacant site: 0.00 0.00 0.00; Ga 37: -0.47 -0.38 -1.24; Zn 67: 1.18 -0.42 0.73; In 10: 0.24 2.48 0.12; O 133: -0.12 1.59 1.99; O 149: -2.14 -1.20 -0.91; Zn 64: -1.51 -0.96 2.07; O 138: 0.49 -1.49 2.34; O 98: 0.21 -2.04 -2.00; O 127: -1.12 0.55 -2.73; O 90: 1.96 2.07 -1.01; O 139: 2.56 -1.62 -0.03; O 93: -1.51 2.55 -0.78; O 163: 2.62 0.96 1.59; Zn 51: -1.29 -3.06 -0.58; O 162: -2.88 0.40 1.71; Ga 12: 2.03 -2.12 -1.75; Ga 23: -3.45 -0.50 0.15; O 76: -1.81 -2.76 1.32; Ga 39: 1.45 1.62 2.91; Zn 55: -2.01 2.02 2.55; Ga 43: 3.33 2.11 0.20; Zn 63: 0.03 -3.47 1.92", "about_this_form": ["The perfect film here is a lower form of the cell, to which the search for this defect led."], "O": "atom 76", "is": "the most changed O within 4 Å", "neighbours_(and_how_many_O_each_metal_has)": "Ga at 1.96 Å (5 O), Zn at 1.97 Å (4 O), Zn at 1.98 Å (5 O), Zn at 2.06 Å (4 O)", "from_the_defect_Å": 3.55, "in_the_perfect_film": "Zn at 2.00 Å (5 O), Ga at 2.00 Å (5 O), Zn at 2.01 Å (4 O), Zn at 2.04 Å (5 O)", "moved_from_there_Å": 0.38, "initial-state_shift_in_r²SCAN_eV": -0.37, "of_which_the_change_from_the_perfect_film_eV": 0.37, "absorption_in_the_perfect_film": {"cross-section_in_Mb_at_every_0.5_eV_from_528_eV": {"r²SCAN, whole hole": "0.00 0.00 0.00 0.00 0.00 0.01 0.04 0.10 0.20 0.35 0.55 0.76 0.90 0.98 0.96 0.81 0.65 0.61 0.72 0.80 0.75 0.70 0.70 0.79 0.95 0.94 0.81 0.74 0.64 0.48 0.39 0.37 0.36 0.35 0.34 0.31 0.28 0.30 0.31 0.30 0.28", "r²SCAN, half a hole": "0.00 0.00 0.00 0.00 0.01 0.04 0.08 0.14 0.23 0.36 0.52 0.65 0.80 0.95 0.98 0.87 0.70 0.70 0.82 0.85 0.76 0.70 0.75 0.99 1.21 1.18 1.07 1.02 0.86 0.67 0.58 0.52 0.49 0.47 0.42 0.35 0.34 0.36 0.37 0.35 0.32", "LAK, whole hole": "0.00 0.00 0.00 0.00 0.00 0.02 0.05 0.11 0.22 0.36 0.55 0.74 0.88 0.98 0.92 0.75 0.61 0.60 0.69 0.75 0.70 0.67 0.68 0.77 0.92 0.90 0.79 0.72 0.62 0.47 0.39 0.37 0.36 0.35 0.33 0.30 0.28 0.30 0.31 0.29 0.27"}, "peaks_in_eV_(and_Mb)": {"r²SCAN, whole hole": "534.7 (0.99), 537.5 (0.80), 540.2 (0.97), 547.0 (0.31)", "r²SCAN, half a hole": "534.8 (0.99), 537.3 (0.86), 540.2 (1.23)", "LAK, whole hole": "534.6 (0.98), 537.5 (0.75), 540.2 (0.93)"}, "edge_eV": {"r²SCAN, whole hole": 532.18, "r²SCAN, half a hole": 532.11, "LAK, whole hole": 532.13}, "mean_energy_eV": {"r²SCAN, whole hole": 538.81, "r²SCAN, half a hole": 539.2, "LAK, whole hole": 538.8}}, "absorption_with_the_defect": {"cross-section_in_Mb_at_every_0.5_eV_from_528_eV": {"r²SCAN, whole hole": "0.00 0.00 0.00 0.00 0.00 0.00 0.02 0.06 0.18 0.36 0.52 0.73 0.96 1.02 1.00 0.97 0.88 0.72 0.67 0.69 0.65 0.60 0.60 0.64 0.77 0.80 0.70 0.60 0.54 0.48 0.45 0.44 0.43 0.43 0.43 0.43 0.39 0.36 0.37 0.35 0.33", "r²SCAN, half a hole": "0.00 0.00 0.00 0.00 0.00 0.02 0.04 0.12 0.24 0.36 0.48 0.64 0.79 0.94 1.04 1.06 0.97 0.88 0.87 0.82 0.72 0.66 0.65 0.79 0.99 1.00 0.88 0.78 0.70 0.62 0.57 0.53 0.53 0.54 0.55 0.51 0.46 0.45 0.43 0.41 0.40", "LAK, whole hole": "0.00 0.00 0.00 0.00 0.00 0.00 0.02 0.08 0.21 0.38 0.54 0.74 0.92 0.95 0.97 0.97 0.84 0.68 0.66 0.66 0.61 0.56 0.55 0.61 0.73 0.77 0.67 0.58 0.53 0.48 0.44 0.42 0.41 0.42 0.43 0.41 0.37 0.35 0.36 0.34 0.33"}, "peaks_in_eV_(and_Mb)": {"r²SCAN, whole hole": "534.4 (1.02), 540.3 (0.81)", "r²SCAN, half a hole": "535.3 (1.06), 540.2 (1.03)", "LAK, whole hole": "535.2 (0.99), 540.3 (0.78)"}, "edge_eV": {"r²SCAN, whole hole": 532.19, "r²SCAN, half a hole": 532.06, "LAK, whole hole": 532.11}, "mean_energy_eV": {"r²SCAN, whole hole": 538.96, "r²SCAN, half a hole": 539.28, "LAK, whole hole": 538.92}}, "change_from_the_perfect_film_eV": {"edge": {"r²SCAN, whole hole": 0.02, "r²SCAN, half a hole": -0.06, "LAK, whole hole": -0.02}, "mean energy": {"r²SCAN, whole hole": 0.15, "r²SCAN, half a hole": 0.09, "LAK, whole hole": 0.12}}, "run_times": ["r²SCAN ground state, with core levels and field gradients, in VASP, 2 runs (167 to 168 atoms): 833 to 869 s each on 16 vCPUs (AMD EPYC).", "r²SCAN single point with a core hole, and its absorption at that density, in VASP, 2 runs (167 to 168 atoms): 1,860 to 2,124 s each on 16 vCPUs (AMD EPYC).", "r²SCAN single point with half a core hole, and its absorption at that density, in VASP, 2 runs (167 to 168 atoms): 2,241 to 2,316 s each on 16 vCPUs (AMD EPYC).", "LAK single point with a core hole, and its absorption at that density, in VASP, 2 runs (167 to 168 atoms): 2,025 to 2,459 s each on 16 vCPUs (AMD EPYC, Intel Xeon).", "LAK ground state, with core levels and field gradients, in VASP, 2 runs (167 to 168 atoms): 751 to 821 s each on 16 vCPUs (AMD EPYC, Intel Xeon)."]}